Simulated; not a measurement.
{"formula": "Ba2Nb6O15(TeO3)2", "space_group": "C2/m", "property": "band gap", "method": {"name": "HSE06, without phonons or spin–orbit coupling, but for the values that name the coupling", "program": "dft", "known_error": "In our tests on 25 oxides of early transition metals to which it gave 2 to 4 eV, HSE06 missed the measured gap, mostly an edge of absorption, by 0.4 eV on average, and was usually too wide."}, "notes": ["HSE06's band edges were sought on its k-mesh, at points where the ground state's bands lie at or near their edges, and where its own levels pointed to a narrower gap. So a place that symmetry doesn't fix is usually taken from those bands, and is only rough.", "The change that spin–orbit coupling makes to the gap is from HSE06 made self-consistent with it.", "Coordinates of k are in the reciprocal axes of the conventional cell."], "values": {"band_gap_eV": 3.69, "gap_type": "indirect", "valence_top_at": "zone-boundary point k = (1, 0, −0.5)", "conduction_bottom_at": "near k = (0, 0.07, 0.5)", "least_direct_gap_eV": 3.73, "least_direct_gap_at": "zone-boundary point k = (1, 0, −0.5)", "band_gap_with_spin_orbit_eV": 3.68, "least_direct_gap_with_spin_orbit_eV": 3.73}, "structure": {"cell": {"a": 16.757, "b": 5.705, "c": 9.645, "beta": 96.78}, "sites": [["Ba", "4i", 0.1393, 0, 0.5285], ["Nb", "4i", 0.0982, 0, 0.9155], ["Nb", "4i", 0.3234, 0, 0.8308], ["Nb", "4i", 0.4808, 0, 0.3369], ["Te", "4i", 0.2746, 0, 0.2493], ["O", "2a", 0, 0, 0], ["O", "4h", 0, 0.2788, 0.5], ["O", "4i", 0.2095, 0, 0.8496], ["O", "4i", 0.358, 0, 0.3975], ["O", "4i", 0.4183, 0, 0.7209], ["O", "8j", 0.0659, 0.2408, 0.7788], ["O", "8j", 0.145, 0.2489, 0.0535], ["O", "8j", 0.2183, 0.2407, 0.331]], "relaxed_in": "r²SCAN", "starting_structure": "a measured one from the Crystallography Open Database"}, "ground_state": {"method": "r²SCAN", "program": "dft", "energy_above_hull_meV_per_atom": 0, "band_gap_eV": 2.74, "band_gap_with_spin_orbit_eV": 2.73, "magnetic_order": "none"}, "run_times": {"this_property": ["HSE06 single point with band energies (31 atoms, 30 k-points, bands at 5 k-points): 46 s on 32 vCPUs (AMD EPYC).", "HSE06 single point with band energies (31 atoms, 10 k-points, bands at 2 k-points): 32 s on 16 vCPUs (AMD EPYC).", "HSE06+SOC single point with band energies (31 atoms, 10 k-points, bands at 2 k-points): 2.3 min on 32 vCPUs (AMD EPYC).", "Together these used 1.8 vCPU-hours."]}}